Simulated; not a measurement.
{"formula": "In2Te3", "space_group": "C2/m", "property": "effective masses", "method": {"name": "r²SCAN+rVV10 without spin–orbit coupling or phonons, as the bare bands' conductivity masses, averaged over each edge's carriers at 300 K", "program": "The DFT code and BoltzTraP2 26.3.1", "known_error": "In our tests against HSE06 with spin–orbit coupling, r²SCAN's mean masses were 8% off for the electrons of 12 semiconductors and 13% off for the holes of nine, which were mostly too light."}, "notes": ["The layers lie in the bc plane.", "A carrier's mass is the harmonic mean over directions.", "The distance to the next band is the least at one k-point, among the states within 0.1 eV of the edge.", "Spin–orbit coupling on its heavy atoms can change the masses markedly.", "Coordinates of k are in the reciprocal axes of the conventional cell.", "The remaining notes are on the crystal's structure and ground state.", "Without spin–orbit coupling, a narrow gap in r²SCAN+rVV10 of a compound of Sb, Te, Hg or Tl can be too wide as well as too narrow."], "caution": "The crystal's structure or ground state is in some doubt; see the notes after the results.", "values": {"electron_mass_mₑ": 0.34, "electron_masses_by_direction_mₑ": {"along b": 0.19, "at 2° from c": 0.36, "at 2° from the normal to the bc plane": 1.3}, "electron_mass_within_layers_mₑ": 0.24, "electron_density_of_states_mass_mₑ": 1.3, "effective_density_of_conduction_states_at_300_K_per_cm3": 3.8e+19, "conduction_bottom_at": "near k = (0.36, 0, 0.02)", "distance_to_the_next_conduction_band_eV": 0.05, "hole_mass_mₑ": 0.52, "hole_masses_by_direction_mₑ": {"along b": 0.28, "at 19° from [101]": 0.6, "at 2° from [10−1]": 1.9}, "hole_mass_within_layers_mₑ": 0.41, "hole_density_of_states_mass_mₑ": 1.5, "effective_density_of_valence_states_at_300_K_per_cm3": 4.4e+19, "valence_top_at": "near k = (0, 0.13, 0)", "distance_to_the_next_valence_band_eV": 0.0}, "measured": ["Measured on In2Te3 (α, F-43m): electron mass 0.7 m_e (density-of-states).", "Measured on In2Te3 (F-43m): electron mass 0.7 m_e (300 K).", "Measured on In2Te3 (α, cubic, F-43m): electron mass 0.7 m_e.", "Measured on In2Te3 (F-43m): hole mass 1.23 m_e (300 K).", "Measured on In2Te3 (α (ordered, low-temperature), F-43m): hole mass 1.1 m_e (approximate, from transport in intrinsic region).", "Measured on In2Te3 (α, F-43m): hole mass 1.23 m_e (334 K, Hall effect)."], "structure": {"cell": {"a": 15.112, "b": 4.231, "c": 11.282, "beta": 98.32}, "sites": [["In", "4i", 0.1606, 0, 0.4167], ["In", "4i", 0.3292, 0, 0.9351], ["Te", "4i", 0.1372, 0, 0.8976], ["Te", "4i", 0.3464, 0, 0.3999], ["Te", "4i", 0.4236, 0, 0.745]], "relaxed_in": "r²SCAN+rVV10", "starting_structure": "a calculated one from the Open Quantum Materials Database"}, "ground_state": {"method": "r²SCAN+rVV10", "program": "dft", "energy_above_hull_meV_per_atom": 49, "magnetic_order": "none"}, "notes_on_the_results": {"notes": ["The conduction band comes within 0.02 eV of its bottom at a point near k = (0.14, 0, 0.02) too.", "The remaining notes are on the crystal's structure and ground state.", "The crystal lies 49 meV per atom above another structure of this formula, one from our own calculations in space group Cc."]}, "run_times": {"this_property": ["r²SCAN+rVV10 single point with band energies, 6 runs (10 atoms, 80 k-points): from 12 s (bands at 50 k-points) to 24 s (bands at 320 k-points) on 16 vCPUs (AMD EPYC), summing to 1.8 min.", "r²SCAN+rVV10 single point with band energies (10 atoms, 80 k-points, bands at 1 k-point): 15 s on 4 vCPUs (AMD EPYC).", "BoltzTraP2, band interpolation and Boltzmann transport (10 atoms, 6 bands, 708 irreducible k-points): 36 s on 4 vCPUs (AMD EPYC).", "Together these used 31 vCPU-minutes."]}}